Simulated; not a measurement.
{"formula": "SrClF", "space_group": "P4/nmm", "property": "elastic stiffness", "method": {"name": "r²SCAN, from the stresses under strains of about 1% with the atoms relaxed, at 0 K", "program": "dft", "known_error": "In our tests of r²SCAN on semiconductors and insulators without moments, the bulk modulus was typically 6% from the measured one (167 crystals), and the shear modulus 4%, mostly too high (57)."}, "notes": ["The constants are the independent ones, in Voigt's notation, with x along a and y in the plane of a and b.", "The first three moduli are a polycrystal's, as Hill's means of Reuss's and Voigt's bounds, and they give the sound speeds and the Debye temperature. The hydrostatic bulk modulus is a single crystal's, in the limit of zero pressure. The minimum conductivity is Cahill's estimate of what vibrations alone would carry in the same solid fully disordered, at high temperature, and isn't the crystal's.", "An elastically stable crystal can still have unstable vibrations.", "The remaining notes are on the crystal's structure and ground state.", "The gap of a halide in r²SCAN is typically 25 to 35% too narrow, by our tests."], "structure": {"origin_choice": 2, "cell": {"a": 4.124, "c": 6.98}, "sites": [["Sr", "2c", 0.25, 0.25, 0.2002], ["Cl", "2c", 0.25, 0.25, 0.6453], ["F", "2a", 0.75, 0.25, 0]], "relaxed_in": "r²SCAN", "starting_structure": "a measured one from the Crystallography Open Database"}, "values": {"bulk_modulus_GPa": 54.3, "shear_modulus_GPa": 27.6, "young_modulus_GPa": 70.8, "poisson_ratio": 0.28, "elastically_stable": true, "elastic_constants_GPa": {"C11": 94.6, "C12": 28.7, "C13": 41.9, "C33": 75.3, "C44": 29.7, "C66": 31.5}, "density_g_per_cm3": 3.97, "hydrostatic_bulk_modulus_GPa": 54.3, "bulk_modulus_bounds_GPa": [54.3, 54.4], "shear_modulus_bounds_GPa": [26.9, 28.3], "universal_anisotropy_index": 0.26, "bulk_over_shear_modulus": 1.97, "young_moduli_along_x_y_z_GPa": [70.9, 70.9, 46.8], "linear_compressibilities_along_x_y_z_per_TPa": [5.79, 5.79, 6.84], "longitudinal_sound_speed_km_per_s": 4.79, "transverse_sound_speed_km_per_s": 2.64, "mean_sound_speed_km_per_s": 2.94, "debye_temperature_K": 323, "minimum_lattice_thermal_conductivity_W_per_m_K": 0.77}, "measured": ["The measured elastic constants are C₁₁ = 93.8 GPa, C₁₂ = 29.6 GPa, C₃₃ = 76.8 GPa, C₄₄ = 28.7 GPa and C₆₆ = 31.5 GPa (quoted by Kanchana et al., Philosophical Magazine, 2013).", "Crystals usually soften as they warm, so a modulus that is measured at room temperature tends to lie below the true one at 0 K.", "Measured: bulk modulus 53.7 GPa.", "Measured: bulk modulus 61 GPa."], "ground_state": {"method": "r²SCAN", "program": "dft", "energy_above_hull_meV_per_atom": 0, "magnetic_order": "none"}, "run_times": {"this_property": ["r²SCAN relaxation in a fixed cell for the elastic constants, 4 runs (6 atoms, 150 k-points): from 8 s (3 steps) to 10 s (4 steps) on 4 vCPUs (Intel Xeon), summing to 37 s."]}}